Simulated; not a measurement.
{"formula": "MoPt5Zn4", "space_group": "P4/mmm", "property": "orbital make-up of the electronic states", "method": {"name": "r²SCAN, with Löwdin's projections of the states", "program": "our DFT code", "known_error": "In our tests on 61 crystals, our DFT code and VASP agreed within 0.05 eV on a centre and 1 point on a share nine times in ten, but another choice of orbitals often changes a share by 10 to 60% of itself, and typically moves a centre by 0.1 eV, or by 0.3 for an early metal's d and 0.7 for a metal's p."}, "notes": ["Our DFT code projects the states on free atoms' orbitals, made orthogonal by Löwdin's method, and our own script averages over energy, so counts and shares are approximate.", "A shell's centre is the mean energy of the middle 80% of its filled states, over all its element's atoms, and its marks are the means around their 10% and 90% points. Its count includes its share of the bonds, so a formally empty shell has one too.", "In our tests against measurement (in arXiv:1505.05245 and arXiv:2007.11150), r²SCAN put the d states of Zn and Cd 1.6 to 3.2 eV too high.", "Energies are from the Fermi level, and states are counted down to −12 eV, or −17 for Mo 4d and Zn 3d. A shell may have gaps between its marks, so its centre is a mean and needn't be a level. Weight in a distant band can pull a mark far out, and the centre too.", "Densities of states are of both spins, and are converged to about 5%, except beside narrow peaks and in dips. Those at the Fermi level are averaged over about 0.1 eV, so beside a steep edge they take in its tail.", "The rest of the states lies in shells that aren't named, such as most elements' outer s, or in no orbital, as between the atoms. Most metals' empty p shells aren't projected on, so their neighbours' counts and shares take in part of that weight.", "These states are calculated without spin–orbit coupling, which would split Pt 5d."], "structure": {"cell": {"a": 2.803, "c": 18.283}, "sites": [["Mo", "1a", 0, 0, 0], ["Pt", "1d", 0.5, 0.5, 0.5], ["Pt", "2h", 0.5, 0.5, 0.1054], ["Pt", "2h", 0.5, 0.5, 0.3046], ["Zn", "2g", 0, 0, 0.2071], ["Zn", "2g", 0, 0, 0.4023]], "relaxed_in": "r²SCAN", "starting_structure": "a calculated one from the Alexandria database"}, "values": {"filled_shells": {"Mo 4d": {"electrons_per_atom": 5.2, "centre_eV": -2.97, "lower_mark_eV": -5.9, "upper_mark_eV": -0.5}, "Pt 5d": {"electrons_per_atom": 9.2, "centre_eV": -3.64, "lower_mark_eV": -6.3, "upper_mark_eV": -1.6}, "Zn 3d": {"electrons_per_atom": 10.0, "centre_eV": -7.45, "lower_mark_eV": -8.0, "upper_mark_eV": -6.3}}, "states_at_the_fermi_level_per_eV_per_atom": 0.32, "mean_states_per_eV_per_atom_in_ranges_from_the_fermi_level": {"−1.5 to 0 eV": 0.44, "−0.3 to 0 eV": 0.34, "0 to 0.3 eV": 0.32, "0 to 1.5 eV": 0.36}, "shares_at_the_fermi_level_percent": {"Pt 5d": 34, "Mo 4d": 31, "Zn 3d": 1, "the rest": 34}, "states_at_the_fermi_level_per_eV_per_atom_of_its_element": {"Mo 4d": 0.99, "Pt 5d": 0.22, "Zn 3d": 0.008}}, "ground_state": {"method": "r²SCAN", "program": "our DFT code", "energy_above_hull_meV_per_atom": 14, "magnetic_order": "none"}, "notes_on_the_results": {"notes": ["Within 1.5 eV of the Fermi level the density of states, per eV and atom and averaged over about 0.1 eV, is highest (0.69) at the lower end of that range. Within 1.5 eV of the Fermi level it is lowest (0.31) at +0.10 eV."]}, "run_times": {"this_property": ["Our DFT code, r²SCAN single point with density of states (10 atoms, 507 k-points, 2,116-point k-mesh for the density of states): 20 s on 16 vCPUs (AMD EPYC)."]}}